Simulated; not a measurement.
{"formula": "SrW2Si2C", "space_group": "P4/mmm", "property": "Bader charges", "method": {"name": "r²SCAN, with Bader's analysis of the density", "program": "our DFT code", "known_error": "In our tests on over 100 crystals, our DFT code's and VASP's mean charges of an element differed by 0.01 e in the median, and by about 0.3 e at most, in perchlorates, where our DFT code's match a calculation with all the electrons."}, "notes": ["A Bader charge is not an oxidation state: in a salt it's usually smaller, and in an alloy it also counts how the atoms share the space.", "Our own script averages the atoms' charges, and gives any maximum of the density on a bond between two like atoms of a non-metal or metalloid to those atoms.", "Electrons between the atoms, as in an electride, count as an atom's unless the density has a maximum there.", "The values leave out spin–orbit coupling."], "structure": {"cell": {"a": 4.208, "c": 5.599}, "sites": [["Sr", "1a", 0, 0, 0], ["W", "2e", 0, 0.5, 0.5], ["Si", "2h", 0.5, 0.5, 0.2247], ["C", "1b", 0, 0, 0.5]], "relaxed_in": "r²SCAN", "starting_structure": "a calculated one from the Alexandria database"}, "values": {"mean_charges_e": {"Sr": 1.36, "W": 0.71, "Si": -0.6, "C": -1.59}, "mean_basin_volumes_Å3": {"Sr": 16.6, "W": 16.2, "Si": 19.3, "C": 11.5}}, "ground_state": {"method": "r²SCAN", "program": "our DFT code", "energy_above_hull_meV_per_atom": 91, "magnetic_order": "none"}, "run_times": {"this_property": ["Our DFT code, r²SCAN single point with Bader charges (6 atoms, 864 k-points): 24 s on 4 vCPUs (Intel Xeon)."]}}